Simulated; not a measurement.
{"formula": "Hg2Ga2Br7", "space_group": "Cm", "property": "orbital make-up of the electronic states", "method": {"name": "r²SCAN+rVV10, with Löwdin's projections of the states", "program": "our DFT code", "known_error": "In our tests on 61 crystals, our DFT code and VASP agreed within 0.05 eV on a centre and 1 point on a share nine times in ten, but another choice of orbitals often changes a share by 10 to 60% of itself, and typically moves a centre by 0.1 eV, or by 0.3 for an early metal's d and 0.7 for a metal's p."}, "notes": ["Our DFT code projects the states on free atoms' orbitals, made orthogonal by Löwdin's method, and our own script averages over energy, so counts and shares are approximate.", "A shell's centre is the mean energy of the middle 80% of its filled states, over all its element's atoms, and its marks are the means around their 10% and 90% points. Its count includes its share of the bonds, so a formally empty shell has one too.", "Energies are from the Fermi level, and states are counted down to −17 eV. A shell may have gaps between its marks, so its centre is a mean and needn't be a level. Weight in a distant band can pull a mark far out, and the centre too.", "Densities of states are of both spins, and are converged to about 5%, except beside narrow peaks and in dips. Those at the Fermi level are averaged over about 0.1 eV, so beside a steep edge they take in its tail.", "These states are calculated without spin–orbit coupling, which would split Br 4p and Hg 5d.", "The remaining notes are on the crystal's structure and ground state.", "Without a U, r²SCAN+rVV10 can turn an insulating oxide or halide with moments into a metal.", "r²SCAN+rVV10 can give a metal moments that are too large, or that the real one lacks, and can choose the wrong order."], "caution": "Some of these results are doubtful; see the notes after them.", "values": {"filled_shells": {"Hg 5d": {"electrons_per_atom": 10.0, "centre_eV": -6.1, "lower_mark_eV": -6.8, "upper_mark_eV": -5.5}, "Ga 4s": {"electrons_per_atom": 1.0, "centre_eV": -8.91, "lower_mark_eV": -16.3, "upper_mark_eV": -6.2}, "Ga 4p": {"electrons_per_atom": 1.6, "centre_eV": null, "lower_mark_eV": null, "upper_mark_eV": -3.5}, "Br 4p": {"electrons_per_atom": 5.3, "centre_eV": -3.29, "lower_mark_eV": -5.7, "upper_mark_eV": -2.1}}, "states_at_the_fermi_level_per_eV_per_atom": 0.31, "mean_states_per_eV_per_atom_in_ranges_from_the_fermi_level": {"−1.5 to 0 eV": 0.078, "−0.3 to 0 eV": 0.27, "0 to 0.3 eV": 0.24, "0 to 1.5 eV": 0.061}, "shares_at_the_fermi_level_percent": {"Br 4p": 20, "Ga 4p": 3, "Ga 4s": 3, "Hg 5d": 1, "the rest": 74}, "states_at_the_fermi_level_per_eV_per_atom_of_its_element": {"Hg 5d": 0.019, "Ga 4s": 0.045, "Ga 4p": 0.046, "Br 4p": 0.095}}, "structure": {"cell": {"a": 9.511, "b": 10.942, "c": 6.759, "beta": 84.89}, "sites": [["Hg", "4b", 0, 0.1259, 0], ["Ga", "2a", 0.3818, 0, 0.3892], ["Ga", "2a", 0.7518, 0, 0.6061], ["Br", "2a", -0.0109, 0, 0.4926], ["Br", "2a", 0.3484, 0, 0.7278], ["Br", "2a", 0.6397, 0, 0.2938], ["Br", "4b", 0.194, 0.3218, 0.7818], ["Br", "4b", 0.3079, 0.1752, 0.2324]], "relaxed_in": "r²SCAN+rVV10", "starting_structure": "a calculated one from the Alexandria database"}, "ground_state": {"method": "r²SCAN+rVV10", "program": "our DFT code", "energy_above_hull_meV_per_atom": 87, "magnetic_order": "ferromagnetic", "kind_of_order_is_decided_in_this_method": false}, "notes_on_the_results": {"notes": ["Part of Ga 4p lies far down, among the s bands, which pull its lower mark down to −16.1 eV, and can pull its centre too, which comes out at −7.90 eV, so neither is given as a value.", "Within 1.5 eV of the Fermi level the density of states, per eV and atom and averaged over about 0.1 eV, is highest (0.32) at −0.05 eV. It stays above half of that from −0.28 to +0.28 eV. Within 1.5 eV of the Fermi level it is lowest (0.000) at +1.20 eV.", "The rest of the states lies in shells that aren't named, such as most elements' outer s, or in no orbital, as between the atoms. At the Fermi level it is so large that the named shells are a poor description. Most metals' empty p shells aren't projected on, so their neighbours' counts and shares take in part of that weight.", "The remaining notes are on the crystal's structure and ground state.", "The crystal's relaxation moved far from the starting structure.", "The magnetic order is undecided, since the lowest states are too close to rank with confidence."]}, "run_times": {"this_property": ["Our DFT code, r²SCAN+rVV10 single point with density of states (11 atoms, 150 k-points, 810-point k-mesh for the density of states, spin-polarised): 3.4 min on 16 vCPUs (Intel Xeon)."]}}